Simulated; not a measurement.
{"formula": "WFeGe", "space_group": "F-43m", "property": "refractive index and optical absorption", "method": {"name": "r²SCAN by independent particles, moved to HSE06's gap, without excitons, local fields, phonons or spin–orbit coupling", "program": "dft", "known_error": "In our tests on 54 crystals with direct gaps over 1.2 eV, it missed the refractive index measured below the gap by 3% on average, while Abbe numbers were about a quarter too high, and absorption near the edge was often only half the measured."}, "notes": ["The onsets share the error of HSE06's gap. In our tests on eight compounds of Cr, Fe, Co or Ni without moments, HSE06's gap was always wider than the measured one, by 0.5 to 2.3 eV, about as much as it lay above plain r²SCAN's.", "The remaining notes are on the crystal's structure and ground state.", "r²SCAN puts the magnetic metals Cr, Fe and Co too low in energy beside many of their compounds, so one that has been made can seem unstable, most of all where that element is among its competing phases.", "In an intermetallic compound, boride, carbide or silicide of a transition metal, the gap in r²SCAN can be too wide as well as too narrow."], "caution": "Some of these results are doubtful; see the notes after them.", "structure": {"cell": {"a": 5.589}, "sites": [["W", "4a", 0, 0, 0], ["Fe", "4c", 0.25, 0.25, 0.25], ["Ge", "4b", 0.5, 0.5, 0.5]], "relaxed_in": "r²SCAN", "starting_structure": "a calculated one from the Open Quantum Materials Database"}, "values": {"refractive_index_at_long_wavelengths": 4.67, "electronic_permittivity": 21.8, "refractive_index_at_589_nm": 6.31, "abbe_number": null, "onset_of_direct_absorption_at_1_per_μm_eV": 1.83, "onset_above_band_gap_eV": 1.0, "onset_of_direct_absorption_at_10_per_μm_eV": 2.2, "direct_absorption_at_589_nm_per_μm": 7.4, "efficiency_of_an_ideal_solar_cell_0.5_μm_thick_by_direct_absorption_percent": 8.9}, "ground_state": {"method": "r²SCAN", "program": "dft", "energy_above_hull_meV_per_atom": 75, "magnetic_order": "none"}, "notes_on_the_results": {"notes": ["Every transition is moved up by 0.62 eV, which makes the least direct gap 1.79 eV, as in HSE06. The band gap in HSE06 is 0.83 eV, and without phonons nothing is absorbed between the two.", "The transition across r²SCAN's least direct gap, at X, is allowed: its Kane energy 2|p|²/m is 1.13 eV, as a mean over polarisations.", "Up to 9 eV, the mean ε₂, smoothed by 0.1 eV, has a peak of 67 at 2.7 eV.", "Light of 589 nm lies above the direct gap, so the index there is the real part of a complex one, which we haven't tested and which can change fast with the wavelength. The index rises by 3.9563 from 656 to 486 nm, for an Abbe number of 1.3, which doesn't count, since the crystal absorbs at or near those wavelengths.", "Sunlight (AM1.5G) offers 52.8 mA/cm² above the band gap of 0.83 eV, of which a film 500 nm thick on a mirror, with no reflection at its front, absorbs 18.7 by direct transitions. With only the radiative loss of a perfect absorber with that gap, a film's efficiency would be 8.9%. With so indirect a gap a real film also absorbs with a phonon's help, as silicon does, and could be far more efficient.", "Spin–orbit coupling, which is left out, narrows the least direct gap by 0.18 eV, and may move the onsets by as much. The absorption at 589 nm could then be much stronger."]}, "run_times": {"this_property": ["HSE06 single point with band energies (3 atoms, 7×7×7 k-mesh, bands at 3 k-points): 9 s on 16 vCPUs (AMD EPYC).", "r²SCAN single point with independent-particle optics (3 atoms, 9×9×9 k-mesh, 43 bands, k·p interpolation between the k-points): 20 s on 4 vCPUs (AMD EPYC).", "r²SCAN single point with independent-particle optics (3 atoms, 9×9×9 k-mesh, 1 k-point for the optics, 15 empty bands): 6 s on 4 vCPUs (AMD EPYC).", "Together these used 4.1 vCPU-minutes."]}}